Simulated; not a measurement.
{"formula": "NpHICl", "space_group": "R3m", "property": "band gap", "method": {"name": "HSE06, without phonons or spin–orbit coupling", "program": "dft", "known_error": "We have no test on such magnets, and in our tests on four magnetic dioxides of actinides HSE06 missed the measured gap by 0.3 eV on average."}, "notes": ["Whether the gap is direct is judged in the zone of the magnetic cell, which is 4 times as large as the crystal's primitive cell and folds its bands.", "Spin–orbit coupling, which is left out, splits a partly filled f shell, and may change this gap markedly.", "The remaining notes are on the crystal's structure and ground state.", "A partly filled 5f shell has several states in r²SCAN, and a calculation can end in one that is up to 0.1 eV per atom above the lowest, with another gap and another ranking of the magnetic orders.", "The ground state's moments on neptunium are the spins alone, without the orbital moments that spin–orbit coupling brings. The real moments on neptunium, and their order, may be quite different, or they may vanish.", "r²SCAN puts the filled 5f levels of neptunium too high and the empty ones too low, so the real gap may be much wider than r²SCAN's, as it was by 1.5 to 2 eV in our tests of three dioxides.", "r²SCAN+rVV10 can choose the wrong magnetic order, or give one to a crystal that really has none."], "structure": {"cell": {"a": 4.004, "c": 21.303}, "sites": [["Np", "3a", 0, 0, 0], ["H", "3a", 0, 0, 0.337], ["I", "3a", 0, 0, 0.7703], ["Cl", "3a", 0, 0, 0.5867]], "relaxed_in": "r²SCAN+rVV10", "starting_structure": "a calculated one from the Alexandria database"}, "values": {"band_gap_eV": 3.46, "gap_type": "direct", "least_direct_gap_eV": 3.46, "band_gap_with_spin_orbit_eV": null}, "ground_state": {"method": "r²SCAN+rVV10", "program": "dft", "energy_above_hull_meV_per_atom": 2, "band_gap_eV": 1.83, "band_gap_with_spin_orbit_eV": 1.59, "magnetic_order": "antiferromagnetic"}, "notes_on_the_results": {"notes": ["HSE06 with spin–orbit coupling isn't set up here for magnets. The change that the coupling makes in r²SCAN+rVV10 would leave a gap of 3.22 eV, but what it does to this partly filled shell there needn't hold in HSE06."]}, "run_times": {"this_property": ["HSE06 single point with band energies, 2 runs (16 atoms, 3×3×3 k-mesh, bands at 8 k-points, spin-polarised): 9.5 to 16 min each on 16 vCPUs.", "PBEsol+U single point, 2 runs (16 atoms, 6 k-points, spin-polarised): 11 to 32 s each on 4 vCPUs (AMD EPYC).", "PBEsol+U search for the lowest filling of the orbitals (16 atoms, 6 k-points, spin-polarised, light settings): 22 s on 4 vCPUs (AMD EPYC).", "Together these used 6.8 vCPU-hours."]}}